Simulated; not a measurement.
{"formula": "Ba2PdPtIn4", "space_group": "Amm2", "property": "optical response and colour of a metal", "method": {"name": "r²SCAN", "program": "dft", "known_error": "In our tests on 21 metals, its reflectance near 633 nm missed the measured one by 4 percentage points in the median, but by 19 to 28 in copper, TiN and AuAl₂, and in an earlier test by 38 in VN."}, "notes": ["The spectrum is that of independent particles, without local fields or spin–orbit coupling. The free electrons' damping isn't calculated, but taken as 0.1 eV. The transitions between bands are smeared by 0.1 eV, and their lifetimes, which would smooth peaks and dips, are left out.", "A reflectance is a flat surface's at normal incidence, and the colour is that of its mirror reflection in daylight. They and ε are means over polarisations. The film is free-standing and has that mean ε, and the sunlight is AM1.5G. The sphere is far smaller than the wavelength, and a value for a range is a mean over photon energy.", "The lowest plasmon is taken as the first energy at which ε₁ rises through zero with an ε₂ under 2, or under 5 if that zero is sharp. The strongest peak of energy loss can lie far higher. Over 8 eV ε₁ often grazes zero, so the plasmon can be many eV wide, and another zero could have counted. Its energy hasn't been tested against measurement."], "structure": {"cell": {"a": 8.077, "b": 4.546, "c": 11.853}, "sites": [["Ba", "2a", 0, 0, 0], ["Ba", "2b", 0.5, 0, 0.0973], ["Pd", "2a", 0, 0, 0.2722], ["Pt", "2b", 0.5, 0, 0.8229], ["In", "4c", 0.1933, 0, 0.7152], ["In", "4c", 0.3075, 0, 0.3804]], "relaxed_in": "r²SCAN", "starting_structure": "a calculated one from the Open Quantum Materials Database"}, "values": {"unscreened_plasma_energy_of_free_electrons_eV": 3.74, "least_unscreened_plasma_energy_over_polarisations_eV": 3.54, "polarisation_of_plasmon_and_onset": "none, as they are those of the mean ε", "lowest_plasmon_eV": 10.67, "interband_onset_eV": null, "reflectance_percent": {"450 nm": 50, "550 nm": 50, "633 nm": 53, "650 nm": 54}, "permittivity_at_633_nm": {"ε1": -3.0, "ε2": 14}, "interband_ε2": {"0.5 eV": 59, "0.75 eV": 41, "1 eV": 30, "1.25 eV": 26, "1.5 eV": 19, "2 eV": 14, "3 eV": 10, "5 eV": 4.4}, "plasmonic_quality_−ε1/ε2_at_633_nm": 0.21, "colour_CIELAB": {"L*": 77, "a*": 1, "b*": 1, "C*": 1}, "sunlight_absorbed_by_an_opaque_piece_percent": 42, "daylight_through_a_10_nm_film_percent": 32, "width_of_hyperbolic_range_eV": 0.0, "absorption_of_a_small_sphere_in_water_um2_per_um3": {"400 to 700 nm": 22, "700 to 1350 nm": 6.6}, "mean_interband_ε2_from_800_to_2500_nm": 34}, "ground_state": {"method": "r²SCAN", "program": "dft", "energy_above_hull_meV_per_atom": 3, "magnetic_order": "none"}, "notes_on_the_results": {"notes": ["The free electrons' plasma energy is 3.74 eV (3.9 along a, 3.8 along b and 3.5 along c). With the transitions between bands, the lowest plasmon lies at 10.67 eV, where the mean ε₁ rises through zero and ε₂, with the free electrons' part, is 0.86.", "The mean ε₂ of the transitions between bands is already over 1 at 0.3 eV, the lowest energy that is looked at, so no onset is given. A clear window, in which it stays under 1 just above the plasmon, is looked for only where the plasmon lies under 5 eV.", "At 633 nm, by axis, ε is −0.30 + 14i along a, −2.9 + 15i along b and −5.8 + 15i along c. Depending on the polarisation, it reflects 48% along a, 53% along b and 58% along c, a contrast of 10 points.", "The absorption of a small sphere of it in water has no strong, clear peak between 0.5 and 5 eV, but rises to 97 μm² per μm³ by 5 eV. The sphere's plasmon needs ε₁ near −3.5 and a small ε₂.", "From 5.14 eV to 6.10 eV, ε₁ is negative for one polarisation and positive for another, and that is the widest of several such stretches. But to count as hyperbolic it has to be larger in size than ε₂ in both, and no such range is 0.05 eV wide. Within that stretch it comes nearest at 5.72 eV, where ε is −1.8 + 4.0i along a, −0.98 + 3.6i along b and 0.87 + 4.6i along c."]}, "run_times": {"this_property": ["r²SCAN single point with independent-particle optics (8 atoms, 300 k-points, 80 empty bands, k·p interpolation between the k-points): 35 min on 4 vCPUs (AMD EPYC)."]}}